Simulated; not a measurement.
{"formula": "MgHg2CdTe4", "space_group": "I-42m", "property": "point defect", "of": {"defect": "Li on Cd's site"}, "method": {"name": "HSE06 supercell at one k-point, with the atoms held where r²SCAN+rVV10 left them after a search in PBEsol, and corrected for its size", "program": "VASP 6.6.1, with our DFT code for the band gap and the permittivities, and pydefect 0.10.1 for the correction", "known_error": "Only two deep acceptors' levels were checked, which were 0.06 and 0.13 eV deeper than measured."}, "notes": ["Charges from +1 to −1 were calculated, in a supercell of 48 atoms whose images lie 12.2 Å apart. There, at one mean-value k-point, away from Γ, VASP relaxed nine defect structures with PBEsol, and then, with r²SCAN+rVV10, the best at each charge that the defect held. A relaxation stops, often at its first step in the second functional, once it is predicted to gain under 4 meV more in the first or 8 meV in the second, and that gain is counted. One that runs out of steps may have up to 50 meV left. The size correction (after Kumagai and Oba) uses a static permittivity of 13.0 to 15.5 by axis.", "This Li has no valence electron left to give once the defect's charge is −1, so at +1 the further holes are on the host's atoms. Only the nearest neighbours are listed, so longer bonds may be left out.", "The remaining notes are on the crystal's structure and ground state.", "The ground state's two gaps alone don't show whether spin–orbit coupling has inverted the bands.", "Without spin–orbit coupling, a narrow gap in r²SCAN+rVV10 of a compound of Sb, Te, Hg or Tl can be too wide as well as too narrow.", "With spin–orbit coupling a gap in r²SCAN+rVV10 is usually too narrow, unless the bands are inverted, so it needn't be nearer the real one than the gap without."], "caution": "Some of these results are doubtful; see the notes after them.", "structure": {"cell": {"a": 6.513, "c": 12.954}, "sites": [["Mg", "2a", 0, 0, 0], ["Hg", "4d", 0, 0.5, 0.25], ["Cd", "2b", 0, 0, 0.5], ["Te", "8i", 0.2475, 0.2475, 0.1231]], "relaxed_in": "r²SCAN+rVV10", "starting_structure": "a calculated one from the Alexandria database"}, "values": {"host_band_gap_eV": 1.11, "stable_charges": [1, -1], "further_charges_may_be_stable": true, "transition_levels": [{"charges": "+1/-1", "above_valence_band_eV": 0.13, "below_conduction_band_eV": 0.98}]}, "ground_state": {"method": "r²SCAN+rVV10", "program": "our DFT code", "energy_above_hull_meV_per_atom": 11, "magnetic_order": "none"}, "notes_on_the_results": {"notes": ["VASP then ran HSE06 on three of the defect's structures and on the perfect cell, with the atoms held. Those are the states that were stable in r²SCAN or might become so, and the hybrid hasn't tested any other charge. The valence-band top is the perfect cell's highest level, moved by r²SCAN's step from its k-point to the true top, and the gap of 1.1 eV is HSE06's by our DFT code. These values leave out spin–orbit coupling, which narrows the ground state's gap by 0.24 eV.", "As the Fermi level rises through the gap, the defect's charge goes from +1 to −1. (+1/−1) lies 0.13 eV above the valence-band top and 0.98 eV below the conduction-band bottom. It takes more than one electron at once (negative U), and there the charge 0 lies 0.11 eV higher by a hydrogen-like estimate.", "Counting from the valence-band top, the study from r²SCAN+rVV10's energies, in the same gap, has (0/−1) shallow, about 0.028 eV from the valence-band top by a hydrogen-like model.", "At a charge of −1, it has 4 Te at 2.72 Å, where Cd had 4 Te at 2.82 Å. At a charge of +1, it has 4 Te at 2.61 to 2.78 Å, where Cd had 4 Te at 2.82 Å, and lies 0.6 Å off the site, and 2 Te atoms have moved 0.9 Å off their sites, and two Te have formed a bond of 2.84 Å.", "In HSE06 some of the charge is in a band at a charge of 0, so that state is left out.", "A charge of 0 came out stable in r²SCAN, and here its energy is only an estimate, so the level that skips it may be false."]}, "run_times": {"this_property": ["Our DFT code, r²SCAN single point, 2 runs (8 atoms): 9 s (32 k-points) and 15 s (147 k-points) on 4 vCPUs (AMD EPYC).", "Our DFT code, r²SCAN single point with band energies, 3 runs (8 atoms, 75 k-points): from 11 s (bands at 3 k-points) to 27 s (bands at 61 k-points) on 4 vCPUs (AMD EPYC), summing to 50 s.", "Our DFT code, HSE06 single point (8 atoms, 75 k-points): 44 s on 16 vCPUs (AMD EPYC).", "Our DFT code, r²SCAN DFPT Γ-point phonons, permittivity and Born charges with their ground state (8 atoms, 147 k-points, further k-points of its own for the field's response): 89 s on 16 vCPUs (AMD EPYC).", "pydefect, finite-size charge corrections, 10 runs: 2 to 3 s each on 4 vCPUs, summing to 23 s.", "Its runs, timed or not, include those on the perfect crystal, and the semilocal search for the defect's structures."]}}